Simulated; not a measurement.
{"formula": "BiGaGeO5", "space_group": "C2/c", "property": "electronic permittivity and Born charges", "method": {"name": "HSE06 perturbation theory, with the ions held, on the structure from r²SCAN", "program": "dft", "known_error": "In our tests of HSE06 on 19 crystals without moments, the electronic permittivity was typically 2% from the measured one, and at worst 35% too low."}, "notes": ["The indices and the reflectance, at normal incidence, hold well below the gap and above the vibrations, and the polarisability is by Clausius and Mossotti's relation. A single permittivity is a mean over directions, and the single index and the reflectance follow from the mean electronic permittivity. The principal indices are listed lowest first, and the birefringence is their spread.", "Tensors have x along a and y in the plane of a and b, and a Born tensor is that of the atom at its site's listed position, with a row for each direction of the field. An element's sites are numbered in the structure's order.", "The structure's stability wasn't tested in HSE06.", "The values leave out spin–orbit coupling.", "The remaining notes are on the crystal's structure and ground state.", "With spin–orbit coupling a gap in r²SCAN is usually too narrow, so it needn't be nearer the real one than the gap without."], "structure": {"cell": {"a": 6.681, "b": 9.073, "c": 6.985, "beta": 112.54}, "sites": [["Bi", "4e", 0, 0.3136, 0.25], ["Ga", "4a", 0, 0, 0], ["Ge", "4e", 0, 0.6758, 0.25], ["O", "4e", 0, 0.076, 0.25], ["O", "8f", 0.1097, 0.2107, 0.6069], ["O", "8f", 0.192, 0.4332, 0.9364]], "relaxed_in": "r²SCAN", "starting_structure": "a calculated one from the Alexandria database"}, "values": {"electronic_permittivity": 4.38, "refractive_index": 2.09, "principal_refractive_indices": [2.052, 2.111, 2.113], "birefringence": 0.062, "reflectance_below_the_gap": 0.125, "electronic_polarisability_Å3_per_formula_unit": 12.4, "electronic_permittivity_tensor": [[4.24, 0, 0.08], [0, 4.45, 0], [0.08, 0, 4.44]], "born_charges_e": [{"site": "Bi", "mean": 4.68, "tensor": [[4.29, 0, 0.82], [0, 4.96, 0], [0.8, 0, 4.78]]}, {"site": "Ga", "mean": 3.53, "tensor": [[3.72, -0.12, 0.14], [-0.29, 3.7, 0.69], [0.32, 0.31, 3.17]]}, {"site": "Ge", "mean": 3.41, "tensor": [[3.41, 0, -0.52], [0, 3.48, 0], [-0.52, 0, 3.35]]}, {"site": "O1", "mean": -2.25, "tensor": [[-1.5, 0, 0.3], [0, -3.06, 0], [0.29, 0, -2.18]]}, {"site": "O2", "mean": -2.48, "tensor": [[-2.65, 0.43, -0.07], [0.31, -2.16, -0.14], [-0.1, 0, -2.64]]}, {"site": "O3", "mean": -2.2, "tensor": [[-2.31, -0.25, -0.31], [-0.23, -2.38, 0.04], [-0.34, 0.06, -1.92]]}]}, "ground_state": {"method": "r²SCAN", "program": "dft", "energy_above_hull_meV_per_atom": 39, "magnetic_order": "none"}, "notes_on_the_results": {"notes": ["The remaining notes are on the crystal's structure and ground state.", "Without spin–orbit coupling, a wide gap in r²SCAN of an oxide of Bi is typically within about 10% of the measured edge of absorption."]}, "run_times": {"this_property": ["HSE06 single point (16 atoms, 16 k-points): 14 s on 16 vCPUs (Intel Xeon).", "HSE06 DFPT permittivity and Born charges with their ground state (16 atoms, 16 k-points, further k-points of its own for the field's response): 1.9 min on 16 vCPUs (Intel Xeon).", "Together these used 34 vCPU-minutes."]}}